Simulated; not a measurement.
{"formula": "Y4Sc3S8", "space_group": "C2/m", "property": "plasma frequency and Fermi velocity", "method": {"name": "r²SCAN", "program": "The DFT code and BoltzTraP2 26.3.1", "known_error": "In our tests on 28 metals, its plasma frequencies missed the measured ones by 13% in the median and were mostly too high, most of all in the magnets Fe and FeSn, at 1.7 and 2.6 times the measured."}, "notes": ["The sums over the Fermi surface are at 300 K, without spin–orbit coupling. The plasma frequency is Drude's, unscreened. All electrons are taken to have one mean free path λ, which isn't calculated. Correlations that make electrons heavier are left out."], "caution": "Some of these results are doubtful; see the notes after them.", "values": {"plasma_frequency_eV": 4.18, "rms_fermi_velocity_1e5_m_per_s": 6.1, "resistivity_times_mean_free_path_1e-16_ohm_m2": 18.4, "lowest_plasma_frequency_eV": 4.09, "highest_plasma_frequency_eV": 4.26, "resistivity_times_mean_free_path_along_best_axis_1e-16_ohm_m2": 17.8, "resistivity_times_mean_free_path_along_worst_axis_1e-16_ohm_m2": 19.0}, "structure": {"cell": {"a": 10.773, "b": 10.768, "c": 7.582, "beta": 134.7}, "sites": [["Y", "2a", 0, 0, 0], ["Y", "2d", 0, 0.5, 0.5], ["Y", "4e", 0.25, 0.25, 0], ["Sc", "2c", 0, 0, 0.5], ["Sc", "4f", 0.25, 0.25, 0.5], ["S", "4g", 0, 0.2533, 0], ["S", "4h", 0, 0.2449, 0.5], ["S", "4i", 0.248, 0, 0.5066], ["S", "4i", 0.2478, 0, 0.9894]], "relaxed_in": "r²SCAN", "starting_structure": "a calculated one from the Alexandria database"}, "ground_state": {"method": "r²SCAN", "program": "dft", "energy_above_hull_meV_per_atom": 39, "magnetic_order": "none"}, "notes_on_the_results": {"notes": ["The plasma frequency is 4.26 eV along c, 4.18 along b and 4.09 normal to the bc plane, with a root mean square of 4.18. On their own k-mesh, these sums have 0.37 states per eV and atom at the Fermi level.", "The resistivity times λ is 17.8 × 10⁻¹⁶ Ω m² at 13° from c, 18.5 along b and 19.0 at 13° from the normal to the bc plane, with a harmonic mean of 18.4.", "A check of the slopes at some points suggests that the interpolation makes the plasma frequency about 3% too low."]}, "run_times": {"this_property": ["r²SCAN single point with band energies, 19 runs (15 atoms, 144 k-points): from 15 s (bands at 68 k-points) to 67 s (bands at 1,489 k-points) on 16 vCPUs, summing to 13 min.", "BoltzTraP2, band interpolation and Boltzmann transport, 4 runs (15 atoms, 6 bands): from 5 s (476 irreducible k-points) to 11 s (1,305 irreducible k-points) on 4 vCPUs (AMD EPYC), summing to 28 s.", "BoltzTraP2, band interpolation and Boltzmann transport, 2 runs (15 atoms, 6 bands): 35 s (3,757 irreducible k-points) and 4.8 min (10,422 irreducible k-points) on 32 vCPUs (AMD EPYC).", "Together these used 6.4 vCPU-hours."]}}